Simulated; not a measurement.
{"film": "amorphous SiO₂ with one OH group to six Si", "guest": "Ti", "method": "Plane-wave PAW DFT in our DFT code, at Γ, in fixed periodic cells with one added atom of the guest. Many starts were proposed by a learned potential, and r²SCAN found every structure here, with a cutoff of 330 eV, coarse grids and a held total spin. Energies are single points at those structures, with a free spin and the program's search for lower electronic states, in r²SCAN, r²SCAN+rVV10 and PBEsol at 570 eV, and in HSE06 and DD-PBE0 at 510 eV. (The cutoffs are smooth, and the program's warnings quote their upper ends, 10% higher.) Another method may prefer another site, spin or path than r²SCAN's. DD-PBE0 is PBE0 with 1/ε∞ of exact exchange, here 0.47. A full shell with a wide gap was tested for a magnetic state only in r²SCAN. There is no spin–orbit coupling, and no thermal or zero-point term. A cell's highest filled and lowest empty Kohn–Sham levels are given where they lie at the guest, shifted for its images, which can put them outside the gap.", "cells": "The film is modelled by 5 periodic cells, with no surface, which were chosen from 12 for a low energy and a wide gap. Each was built from chosen groups, with no dangling bond, by Wooten, Winer and Weaire's bond switching on our own rough springs, at a chosen 2.15 g/cm³, so its chemistry is assumed, and a deposited film has more defects. The learned potential PET-MAD-S 1.6 then relaxed each, with or without a brief anneal, and kept whichever of 60 or more local disturbances lowered it, and r²SCAN+rVV10 relaxed it to zero stress. This record uses 3 of them.", "check_against_measurements": "We found no measured energy of solution or charge level to check these against. Ten ions' bonds in silica, two silicate glasses and As₂Se₃ were a mean of 3.7% from those in X-ray absorption, and mostly too long, which missed our mark of 3%. The measured ions have compensating charges nearby, which these lack, and six are in a glass of another composition.", "known_errors": "Cells scatter by a median 0.14 eV, and in 10 trials another seed's first search moved the stablest energy by a mean of 0.15 eV (each about 6% of a typical one), and at worst by 0.65 eV. In cells four times as large, 9 energies at charge +1 moved by a mean of 0.02 eV (about 1%), 16 at +2 by 0.10 eV (2%), and 10 at higher charges by 0.25 eV (5%), and at worst by 0.53 eV. About a tenth of charged sites have a potential that is centred away from the guest, and can be further off. VASP's r²SCAN, at the same structures, differed from 21 energies of solution by a mean of 0.04 eV (1.5%). A search twice as hard found a site over 0.1 eV lower for 16 of 81 charges, and ended that much higher for 3. Real films have rarer and deeper sites, and other defects, than a few small cells do, and their density may differ.", "film_alone": {"atoms_in_a_cell": {"Si": 36, "O": 75, "H": 6}, "density_g_per_cm3": 2.2, "r²SCAN_permittivity_at_Γ_as_a_median_of_three_cells": {"static": 3.94, "optical": 2.13}, "gap_at_Γ_eV": {"r²SCAN": 6.36, "r²SCAN+rVV10": 6.23, "PBEsol": 5.64, "HSE06": 7.5, "DD-PBE0": 10.59}}, "definitions": "An energy of solution is that of moving one atom from its own crystal (hcp Ti, relaxed in each semilocal method on a dense mesh), or from the vacuum, to the lowest site found in a cell. Any electrons go to or from the middle of that method's gap. A real contact sets another Fermi level, and each eV higher adds the charge × 1 eV, so a negative energy needn't mean that the metal dissolves. A charge is the whole cell's, and needn't be the guest's oxidation state. Its images are corrected by Kumagai and Oba's scheme. Charges from 0 to +3 were tried. A learned potential relaxed over 100 starts in a cell, in its voids and its bonds, and at each charge r²SCAN relaxed the lowest few and some others. The guest replaces no atom, so a slow reaction with the film could end lower. A charge has values only if r²SCAN leaves no loose electron, hole or spin in the film in at least half of the cells, though the film's own bonds may take up or give a pair of electrons. A level under 0 or over the gap lies in a band. Two of the film's atoms count as bonded up to 0.33 Å over their covalent radii's sum, unless both are Si, Ge, B or P and they share two or more N, O or C neighbours. A bond is listed as broken or made only if their distance also changes by over 0.5 Å, and a metal's contacts with metals, Si or Ge aren't listed.", "stablest_charge_at_mid-gap": {"r²SCAN": "+1", "r²SCAN+rVV10": "+1", "PBEsol": "+1", "HSE06": "+1", "DD-PBE0": "+1"}, "its_mean_energy_of_solution_eV": {"from_its_crystal": {"r²SCAN": -1.44, "r²SCAN+rVV10": -1.56, "PBEsol": -0.75}, "from_the_free_atom": {"r²SCAN": -6.09, "r²SCAN+rVV10": -6.43, "PBEsol": -6.57, "HSE06": -5.93, "DD-PBE0": -5.99}}, "references'_moments_μB": {"the_free_atom": {"r²SCAN": 4.0, "r²SCAN+rVV10": 4.0, "PBEsol": 4.0, "HSE06": 2.0, "DD-PBE0": 2.0}}, "mean_charge_levels_over_the_valence_edge_eV": {"r²SCAN": {"+3/+2": 0.64, "+2/+1": 1.42, "+1/0": 3.7}, "r²SCAN+rVV10": {"+3/+2": 0.64, "+2/+1": 1.43, "+1/0": 3.68}, "PBEsol": {"+3/+2": 0.64, "+2/+1": 1.06, "+1/0": 3.33}, "HSE06": {"+3/+2": 1.62, "+2/+1": 2.41, "+1/0": 4.78}, "DD-PBE0": {"+3/+2": 3.42, "+2/+1": 4.41, "+1/0": 6.92}}, "methods_agree_on": {"the_stablest_charge": true, "the_sign_from_its_crystal": true, "the_sign_from_the_free_atom": true}, "by_charge": {"0": {"mean_from_its_crystal_eV": {"r²SCAN": -0.92, "r²SCAN+rVV10": -1.0, "PBEsol": -0.24}, "mean_from_the_free_atom_eV": {"r²SCAN": -5.57, "r²SCAN+rVV10": -5.87, "PBEsol": -6.06, "HSE06": -4.9, "DD-PBE0": -4.37}, "r²SCAN_lowest_sites": {"cell 1": {"from_its_crystal_eV": -1.22, "film's_bonds_changed": {"broken": {"O–H": 2}, "made": {"Si–H": 1}}, "neighbours_Å": "H 1.67, H 1.79, O 1.80, O 1.85, O 2.15, O 2.24", "guest's_Bader_charge_e": 2.12, "cell's_moment_μB": 0, "highest_filled_level": {"over_the_film's_valence_edge_eV": 1.15, "share_on_the_guest": 0.22}, "lowest_empty_level": {"over_the_film's_valence_edge_eV": 4.84, "share_on_the_guest": 0.75}, "atoms_within_3.6_Å_of_the_guest_xyz": "H -0.36 0.21 -1.62; H -0.24 1.72 -0.44; O 1.79 -0.14 -0.12; O -0.58 -1.75 0.15; O 0.26 1.37 1.64; O -2.16 0.43 0.43; H -2.26 1.40 0.54; O -0.24 -0.82 2.82; Si -0.07 2.83 0.86; Si 0.34 0.67 3.12; Si 3.01 -1.11 0.33; Si -1.88 -2.58 0.62; Si -3.47 -0.37 -0.20; O -1.70 3.12 0.57"}, "cell 2": {"from_its_crystal_eV": -1.38, "film's_bonds_changed": {"broken": {"Si–O": 1, "O–H": 2}, "made": {"Si–H": 1}}, "neighbours_Å": "H 1.69, O 1.80, O 1.80, O 1.82", "guest's_Bader_charge_e": 2.19, "cell's_moment_μB": 0, "highest_filled_level": {"over_the_film's_valence_edge_eV": 0.67, "share_on_the_guest": 0.19}, "lowest_empty_level": {"over_the_film's_valence_edge_eV": 4.95, "share_on_the_guest": 0.74}, "atoms_within_3.6_Å_of_the_guest_xyz": "H -0.01 0.96 1.39; O 0.97 0.80 -1.29; O 0.82 -1.55 0.39; O -1.67 -0.39 -0.62; H -0.81 -1.65 2.14; Si -2.18 -0.14 -2.15; Si 1.03 -2.91 -0.46; Si 2.03 0.68 -2.51; O -0.01 -2.92 -1.69; O -1.87 2.83 -0.29; O -1.84 1.37 -2.53; O -1.33 -1.12 -3.13"}, "cell 3": {"from_its_crystal_eV": -0.17, "film's_bonds_changed": {"broken": {"O–H": 2}, "made": {"H–H": 1}}, "neighbours_Å": "O 1.90, O 1.96, O 2.32, O 2.53", "guest's_Bader_charge_e": 1.5, "cell's_moment_μB": 2.0, "guest's_Hirshfeld_moment_μB": 1.78, "highest_filled_level": {"over_the_film's_valence_edge_eV": 4.03, "share_on_the_guest": 0.85}, "lowest_empty_level": {"over_the_film's_valence_edge_eV": 5.88, "share_on_the_guest": 0.79}, "atoms_within_3.6_Å_of_the_guest_xyz": "O -1.84 -0.38 0.24; O 1.22 0.67 1.38; O 1.87 -0.28 -1.34; O -0.19 -1.57 -1.98; H 1.92 -0.76 2.14; Si 1.44 -1.66 -2.08; Si -2.45 -0.78 1.66; Si 2.54 1.58 1.29; H 0.79 -3.09 1.16; O -2.05 0.41 2.71; H 0.28 -3.37 0.69; O -1.79 -2.20 2.13; Si 3.31 0.55 -1.23"}}}, "+1": {"mean_from_its_crystal_eV": {"r²SCAN": -1.44, "r²SCAN+rVV10": -1.56, "PBEsol": -0.75}, "mean_from_the_free_atom_eV": {"r²SCAN": -6.09, "r²SCAN+rVV10": -6.43, "PBEsol": -6.57, "HSE06": -5.93, "DD-PBE0": -5.99}, "r²SCAN_lowest_sites": {"cell 1": {"from_its_crystal_eV": -1.87, "charge_correction_in_that_eV": 0.44, "film's_bonds_changed": {"broken": {"O–H": 2}, "made": {"H–H": 1}}, "neighbours_Å": "O 1.81, O 1.85, H 2.09, H 2.10, O 2.20, O 2.23, O 2.28", "guest's_Bader_charge_e": 2.0, "cell's_moment_μB": 1.0, "guest's_Hirshfeld_moment_μB": 0.86, "highest_filled_level": {"over_the_film's_valence_edge_eV": 2.11, "share_on_the_guest": 0.74}, "lowest_empty_level": {"over_the_film's_valence_edge_eV": 3.65, "share_on_the_guest": 0.76}, "atoms_within_3.6_Å_of_the_guest_xyz": "O 1.80 0.10 -0.20; O -0.73 -1.67 -0.29; H -0.19 0.60 -2.00; H -0.06 -0.14 -2.09; O -2.09 0.67 0.11; O -0.31 -0.39 2.17; O 0.32 1.84 1.31; H -2.14 1.63 0.28; Si 0.37 1.01 2.74; Si -2.05 -2.37 0.28; Si 3.12 -0.80 0.11; Si -1.71 -0.96 2.87; Si -0.01 3.38 0.86; Si -3.49 -0.04 -0.49; O -2.27 -2.08 1.87"}, "cell 2": {"from_its_crystal_eV": -1.2, "charge_correction_in_that_eV": 0.43, "film's_bonds_changed": {"broken": {"O–H": 2}, "made": {"H–H": 1}}, "neighbours_Å": "O 1.79, O 1.81, H 2.04, O 2.15", "guest's_Bader_charge_e": 1.98, "cell's_moment_μB": 1.0, "guest's_Hirshfeld_moment_μB": 0.88, "highest_filled_level": {"over_the_film's_valence_edge_eV": 1.75, "share_on_the_guest": 0.75}, "lowest_empty_level": {"over_the_film's_valence_edge_eV": 3.53, "share_on_the_guest": 0.75}, "atoms_within_3.6_Å_of_the_guest_xyz": "O 1.19 0.18 -1.33; O -1.69 -0.46 -0.47; H 0.55 1.66 1.06; H 0.81 1.12 1.54; O 0.48 -1.76 1.13; Si -2.11 -0.31 -2.05; O 0.07 -2.83 -1.20; O -1.66 2.59 -0.24; Si 1.03 -2.99 0.07; O -1.68 1.20 -2.48; O 0.04 -0.24 3.24; Si 0.21 -1.80 2.80; Si 2.15 0.18 -2.65; O -1.26 -1.38 -2.92"}, "cell 3": {"from_its_crystal_eV": -1.27, "charge_correction_in_that_eV": 0.45, "film's_bonds_changed": {"broken": {"Si–O": 2, "O–H": 1}, "made": {"Si–O": 1, "Si–H": 1}}, "neighbours_Å": "O 1.86, O 1.92, O 2.09, O 2.11, O 2.23", "guest's_Bader_charge_e": 2.06, "cell's_moment_μB": 1.0, "guest's_Hirshfeld_moment_μB": 0.92, "highest_filled_level": {"over_the_film's_valence_edge_eV": 1.76, "share_on_the_guest": 0.85}, "lowest_empty_level": {"over_the_film's_valence_edge_eV": 3.8, "share_on_the_guest": 0.78}, "atoms_within_3.6_Å_of_the_guest_xyz": "O 1.12 0.32 -1.45; O -1.61 -0.70 0.79; O 1.18 0.27 1.71; O 0.55 -2.02 -0.27; O -0.69 2.11 0.22; H -0.21 -2.59 -0.51; H 1.02 1.05 2.29; H -2.29 -1.98 -0.49; Si -1.85 2.36 -0.99; O 2.89 -1.30 0.59; O -1.23 1.84 -2.37; Si 2.14 -2.47 -0.27; Si 2.41 -0.83 2.07; Si -1.98 -1.45 2.18; Si 0.13 3.30 1.09; Si 1.89 0.60 -2.86; O -3.12 1.43 -0.69; O -1.96 -2.75 -0.98"}}}, "+2": {"mean_from_its_crystal_eV": {"r²SCAN": 0.31, "r²SCAN+rVV10": 0.13, "PBEsol": 1.01}, "mean_from_the_free_atom_eV": {"r²SCAN": -4.33, "r²SCAN+rVV10": -4.74, "PBEsol": -4.82, "HSE06": -4.59, "DD-PBE0": -5.11}, "r²SCAN_lowest_sites": {"cell 1": {"from_its_crystal_eV": -0.27, "charge_correction_in_that_eV": 1.65, "film's_bonds_changed": {"broken": {"O–H": 2}, "made": {"H–H": 1}}, "neighbours_Å": "O 1.74, O 1.75, O 2.06, O 2.11, H 2.18, O 2.20", "guest's_Bader_charge_e": 2.31, "cell's_moment_μB": 0, "lowest_empty_level": {"over_the_film's_valence_edge_eV": 1.03, "share_on_the_guest": 0.76}, "atoms_within_3.6_Å_of_the_guest_xyz": "O -0.59 -1.61 -0.28; O 1.73 0.00 -0.32; O -0.24 -0.33 2.02; O -1.99 0.71 -0.09; H -0.53 0.40 -2.08; O 0.37 1.84 1.15; H 0.21 0.56 -2.12; H -2.04 1.69 0.06; Si 0.47 1.08 2.62; Si -1.99 -2.38 0.22; Si 3.20 -0.77 -0.06; Si -1.66 -0.87 2.76; O -2.19 -2.01 1.77; Si 0.07 3.41 0.68; Si -3.41 -0.03 -0.68"}, "cell 2": {"from_its_crystal_eV": 0.47, "charge_correction_in_that_eV": 1.65, "film's_bonds_changed": "none", "neighbours_Å": "O 2.19, O 2.22, O 2.26, O 2.29, O 2.46, O 2.52, O 2.73", "guest's_Bader_charge_e": 1.63, "cell's_moment_μB": 2.0, "guest's_Hirshfeld_moment_μB": 1.78, "highest_filled_level": {"over_the_film's_valence_edge_eV": 1.59, "share_on_the_guest": 0.86}, "lowest_empty_level": {"over_the_film's_valence_edge_eV": 3.31, "share_on_the_guest": 0.84}, "atoms_within_3.6_Å_of_the_guest_xyz": "O 0.19 1.49 -1.60; O -2.19 -0.27 -0.24; O 0.17 1.82 1.33; O 1.83 -1.32 -0.33; O -1.18 -1.05 1.88; O 0.24 -1.28 -2.15; O 2.21 1.58 -0.19; H -0.40 1.55 -2.36; Si 1.87 -1.23 -2.00; Si 1.85 1.61 -1.77; H 2.63 -1.50 0.19; Si -2.64 -1.13 1.11; Si 1.67 2.52 1.03; Si -1.23 2.70 1.66; Si -2.96 0.16 -1.67; O 2.37 0.24 -2.45"}, "cell 3": {"from_its_crystal_eV": 0.74, "charge_correction_in_that_eV": 1.7, "film's_bonds_changed": "none", "neighbours_Å": "O 2.13, O 2.16, O 2.16, O 2.29, O 2.38", "guest's_Bader_charge_e": 1.63, "cell's_moment_μB": 2.0, "guest's_Hirshfeld_moment_μB": 1.78, "highest_filled_level": {"over_the_film's_valence_edge_eV": 1.37, "share_on_the_guest": 0.86}, "lowest_empty_level": {"over_the_film's_valence_edge_eV": 3.17, "share_on_the_guest": 0.84}, "atoms_within_3.6_Å_of_the_guest_xyz": "O 2.06 -0.41 -0.39; O -0.60 0.61 1.98; O 0.54 1.97 -0.72; O -1.80 -1.26 -0.63; O -2.08 1.16 0.05; H 2.36 0.22 -1.10; H -0.22 2.54 -0.86; Si -2.80 0.05 -0.96; Si -2.05 1.42 1.68; O -0.61 -3.10 0.73; Si 0.61 1.08 3.06; O 1.86 1.61 2.21; Si -1.98 -2.84 -0.10; Si 2.02 2.69 -1.09"}}}, "+3": {"mean_from_its_crystal_eV": {"r²SCAN": 2.85, "r²SCAN+rVV10": 2.61, "PBEsol": 3.19}, "mean_from_the_free_atom_eV": {"r²SCAN": -1.79, "r²SCAN+rVV10": -2.27, "PBEsol": -2.63, "HSE06": -2.46, "DD-PBE0": -3.23}, "r²SCAN_lowest_sites": {"cell 1": {"from_its_crystal_eV": 2.72, "charge_correction_in_that_eV": 3.67, "film's_bonds_changed": "none", "neighbours_Å": "O 1.97, O 2.05, O 2.08, O 2.13, O 2.13, O 2.46", "guest's_Bader_charge_e": 2.11, "cell's_moment_μB": 1.0, "guest's_Hirshfeld_moment_μB": 0.92, "highest_filled_level": {"over_the_film's_valence_edge_eV": -1.42, "share_on_the_guest": 0.84}, "lowest_empty_level": {"over_the_film's_valence_edge_eV": -0.13, "share_on_the_guest": 0.82}, "atoms_within_3.6_Å_of_the_guest_xyz": "O 1.74 -0.50 0.76; O -1.19 1.04 1.30; O 0.91 -0.21 -1.85; O -1.68 0.80 -1.03; O -0.68 -2.02 0.00; O 1.32 1.99 0.59; H -1.09 -2.18 -0.87; H 1.70 0.31 -2.11; Si -2.56 1.18 0.35; Si 2.31 0.98 1.42; H -1.18 1.42 2.23; O -1.25 -1.25 -2.60; Si -2.14 0.12 -2.52; Si 0.32 -1.30 -3.04; Si 2.79 -1.81 0.34; O -3.32 -0.18 0.64; O 2.09 -2.82 -0.66"}, "cell 2": {"from_its_crystal_eV": 2.67, "charge_correction_in_that_eV": 3.45, "film's_bonds_changed": {"broken": {"Si–O": 1}, "made": {"Si–O": 1}}, "neighbours_Å": "O 1.78, O 2.15, O 2.16, O 2.18, O 2.25, O 2.70", "guest's_Bader_charge_e": 2.04, "cell's_moment_μB": 1.0, "guest's_Hirshfeld_moment_μB": 0.94, "highest_filled_level": {"over_the_film's_valence_edge_eV": -0.26, "share_on_the_guest": 0.85}, "lowest_empty_level": {"over_the_film's_valence_edge_eV": 1.38, "share_on_the_guest": 0.81}, "atoms_within_3.6_Å_of_the_guest_xyz": "O 0.80 1.14 1.10; O 0.41 1.46 -1.52; O 1.75 -1.14 -0.54; O -2.12 -0.23 -0.48; O -1.17 -1.00 1.63; H -0.03 2.30 -1.29; O 0.24 -1.19 -2.41; H 2.52 -1.32 0.01; Si -2.65 -1.06 0.88; Si 1.85 -1.14 -2.23; Si 1.99 2.27 0.81; Si 2.05 1.67 -1.92; O 2.82 1.75 -0.50; Si -2.93 0.22 -1.91"}, "cell 3": {"from_its_crystal_eV": 3.17, "charge_correction_in_that_eV": 3.6, "film's_bonds_changed": {"broken": {"Si–O": 1}, "made": {"Si–O": 1}}, "neighbours_Å": "O 1.74, O 2.10, O 2.14, O 2.23, O 2.32", "guest's_Bader_charge_e": 2.03, "cell's_moment_μB": 1.0, "guest's_Hirshfeld_moment_μB": 0.95, "highest_filled_level": {"over_the_film's_valence_edge_eV": -0.88, "share_on_the_guest": 0.87}, "lowest_empty_level": {"over_the_film's_valence_edge_eV": 0.94, "share_on_the_guest": 0.76}, "atoms_within_3.6_Å_of_the_guest_xyz": "O 0.65 -0.27 -1.60; O 0.77 -0.39 1.92; O -1.75 1.23 0.13; O 0.47 2.15 0.38; O -0.34 -2.30 -0.07; H 0.74 0.30 2.61; Si -1.03 2.48 1.03; H -1.19 -2.66 -0.35; O 2.08 -2.23 0.73; Si 1.12 -3.06 -0.24; Si 1.68 -1.79 2.26; Si 1.17 -0.21 -3.18; Si -2.84 1.45 -1.20; O -2.09 0.93 -2.52; O -0.90 2.13 2.58; Si 1.98 2.86 0.32"}}}}, "doubts": ["Some of these results are doubtful; see the notes after them."], "notes_on_the_results": {"doubts": ["At charge 0, the cells' sites rank quite differently in DD-PBE0 than in r²SCAN, so the mean there is probably too high, and its levels unsure.", "At charge +2, the cells' sites rank quite differently in HSE06 and DD-PBE0 than in r²SCAN, so the mean there is probably too high, and its levels unsure.", "At charge +3 in cell 3, the film ends 0.05 eV lower in r²SCAN once the guest is taken out again, and that gain isn't counted."]}, "run_times": ["the guest's starting places, by geometry alone, 3 runs: 11 to 12 s each on 4 vCPUs (AMD EPYC 9755).", "relaxations with a learned potential, and not DFT, 24 runs (118 atoms): 6 to 36 s each on one shared H100.", "relaxations at each charge, in r²SCAN at the searches' cutoff, in our DFT code, 3 runs (118 atoms): 180 to 183 s each on one H100.", "single points in r²SCAN, then r²SCAN+rVV10, then PBEsol, with the search for lower states, in our DFT code, 15 runs (117 to 118 atoms): 43 to 393 s each on 8 vCPUs (AMD EPYC, AMD EPYC 9755, Intel Xeon).", "single points in HSE06, then DD-PBE0, with the search for lower states, in our DFT code, 3 runs (117 atoms): 13 to 15 s each on one H200.", "relaxations at each charge, in r²SCAN at the searches' cutoff, in our DFT code, 3 runs (118 atoms): 677 to 2,875 s each on 4 vCPUs (AMD EPYC 9755).", "single points in HSE06, then DD-PBE0, with the search for lower states, in our DFT code, 12 runs (118 atoms): 28 to 46 s each on one H100.", "relaxations of the film with the guest taken out, in r²SCAN at the searches' cutoff, in our DFT code, 3 runs (117 atoms): 529 to 829 s each on 4 vCPUs (AMD EPYC 9755).", "single points in r²SCAN, with the search for lower states, in our DFT code, 3 runs (117 atoms): 163 to 595 s each on 8 vCPUs (AMD EPYC 9755).", "the free atom in r²SCAN, in our DFT code (1 atoms): 245 s on 8 vCPUs (AMD EPYC).", "the free atom in r²SCAN+rVV10, in our DFT code (1 atoms): 95 s on 8 vCPUs (AMD EPYC).", "the free atom in PBEsol, in our DFT code (1 atoms): 60 s on 8 vCPUs (AMD EPYC).", "the free atom in HSE06, in our DFT code (1 atoms): 80 s on 8 vCPUs (AMD EPYC).", "the free atom in DD-PBE0, in our DFT code (1 atoms): 124 s on 8 vCPUs (AMD EPYC).", "the guest's own crystal, relaxed in r²SCAN, in our DFT code (2 atoms): 14 s on 8 vCPUs (AMD EPYC).", "the guest's own crystal, relaxed in r²SCAN+rVV10, in our DFT code (2 atoms): 18 s on 8 vCPUs (AMD EPYC).", "the guest's own crystal, relaxed in PBEsol, in our DFT code (2 atoms): 10 s on 8 vCPUs (AMD EPYC)."]}